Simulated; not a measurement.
{"formula": "TaCoIrPt", "space_group": "Pmmm", "property": "Bader charges", "method": {"name": "r²SCAN, with Bader's analysis of the density", "program": "our DFT code", "known_error": "In our tests on over 100 crystals, our DFT code's and VASP's mean charges of an element differed by 0.01 e in the median, and by about 0.3 e at most, in perchlorates, where our DFT code's match a calculation with all the electrons."}, "notes": ["A Bader charge is not an oxidation state: in a salt it's usually smaller, and in an alloy it also counts how the atoms share the space.", "Our own script averages the atoms' charges, and gives any maximum of the density on a bond between two like atoms of a non-metal or metalloid to those atoms.", "Electrons between the atoms, as in an electride, count as an atom's unless the density has a maximum there.", "The values leave out spin–orbit coupling.", "The remaining notes are on the crystal's structure and ground state.", "r²SCAN puts the magnetic metals Cr, Fe and Co too low in energy beside many of their compounds, so one that has been made can seem unstable, most of all where that element is among its competing phases.", "r²SCAN can give a metal moments that are too large, or that the real one lacks, and can choose the wrong order."], "values": {"mean_charges_e": {"Ta": 1.67, "Co": 0.18, "Ir": -0.88, "Pt": -0.97}, "mean_basin_volumes_Å3": {"Ta": 11.8, "Co": 10.8, "Ir": 17.3, "Pt": 17.4}}, "structure": {"cell": {"a": 3.82, "b": 3.815, "c": 3.928}, "sites": [["Ta", "1a", 0, 0, 0], ["Co", "1d", 0.5, 0, 0.5], ["Ir", "1f", 0.5, 0.5, 0], ["Pt", "1g", 0, 0.5, 0.5]], "relaxed_in": "r²SCAN", "starting_structure": "a calculated one from the Alexandria database"}, "ground_state": {"method": "r²SCAN", "program": "our DFT code", "energy_above_hull_meV_per_atom": 25, "magnetic_order": "antiferromagnetic"}, "run_times": {"this_property": ["Our DFT code, r²SCAN single point with Bader charges (8 atoms, 800 k-points, spin-polarised): 27 s on 16 vCPUs (AMD EPYC)."]}}